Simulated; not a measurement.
{"formula": "Sr2AgBiS4", "space_group": "P2/m", "property": "electric field gradients and quadrupole couplings", "method": {"name": "r²SCAN+rVV10", "program": "dft", "known_error": "In our tests on 74 crystals, 83 quadrupole couplings of various elements lay typically 10% from the measured ones, and within 25% four times in five, though small ones can be far off."}, "notes": ["The gradients are for atoms at rest. Vzz is the tensor's principal value of largest size. A coupling is the size of eQVzz/h, for the isotope's tabulated quadrupole moment Q (Stone, IAEA, INDC(NDS)-0833, 2021, and for Bi arXiv:2503.19488). A site's number counts its element's sites in the structure's order. The gradients are calculated with harder PAW data than usual, which can change the gradients at elements other than Bi by about a tenth.", "Spin–orbit coupling is left out, which can move the gradients at and beside Bi. In our tests it moved some heavy elements' by next to nothing, and Bi's in Bi₂Se₃ by over half.", "The remaining notes are on the crystal's structure and ground state.", "r²SCAN+rVV10 puts Cu's and Ag's filled d levels too high, so such a compound's gap is typically 0.6 to 1.1 eV too narrow, and can close.", "With spin–orbit coupling a gap in r²SCAN+rVV10 is usually too narrow, so it needn't be nearer the real one than the gap without."], "structure": {"cell": {"a": 7.003, "b": 4.157, "c": 7.197, "beta": 109.83}, "sites": [["Ag", "1a", 0, 0, 0], ["Sr", "1e", 0.5, 0.5, 0], ["Sr", "1g", 0.5, 0, 0.5], ["Bi", "1f", 0, 0.5, 0.5], ["S", "2m", 0.2368, 0, 0.7427], ["S", "2n", 0.2344, 0.5, 0.249]], "relaxed_in": "r²SCAN+rVV10", "starting_structure": "a calculated one from the Alexandria database"}, "values": {"sites": {"Ag": {"Vzz_1e21_V_per_m2": 2.84, "asymmetry": 0.2}, "Sr1": {"Vzz_1e21_V_per_m2": -1.19, "asymmetry": 0.23, "isotope": "87Sr", "quadrupole_coupling_size_MHz": 8.75, "highest_NQR_line_MHz": 1.45}, "Sr2": {"Vzz_1e21_V_per_m2": 0.96, "asymmetry": 0.19, "isotope": "87Sr", "quadrupole_coupling_size_MHz": 7.09, "highest_NQR_line_MHz": 1.18}, "Bi": {"Vzz_1e21_V_per_m2": -20.0, "asymmetry": 0.06, "Vzz_axis": "towards a neighbouring S", "isotope": "209Bi", "quadrupole_coupling_size_MHz": 204, "highest_NQR_line_MHz": 34.0}, "S1": {"Vzz_1e21_V_per_m2": -5.62, "asymmetry": 0.21, "isotope": "33S", "quadrupole_coupling_size_MHz": 9.43, "highest_NQR_line_MHz": 4.75}, "S2": {"Vzz_1e21_V_per_m2": 5.19, "asymmetry": 0.09, "isotope": "33S", "quadrupole_coupling_size_MHz": 8.71, "highest_NQR_line_MHz": 4.36}}}, "ground_state": {"method": "r²SCAN+rVV10", "program": "dft", "energy_above_hull_meV_per_atom": 76, "magnetic_order": "none"}, "notes_on_the_results": {"notes": ["By Löwdin's projections, Bi's p orbital along the axis of Vzz holds 0.73 electrons, and the two across it 0.67 each on average. These counts move charge from anions to cations, so they compare only between sites with like neighbours, and to about 0.03 electron. In our tests an imbalance of under 0.2 electron followed the gradient poorly."]}, "run_times": {"this_property": ["r²SCAN+rVV10 single point with electric field gradients (8 atoms, 210 k-points, 800 eV cutoff): 32 s on 4 vCPUs (AMD EPYC).", "r²SCAN+rVV10 single point (8 atoms, 210 k-points): 20 s on 4 vCPUs (AMD EPYC).", "Together these used 3.5 vCPU-minutes."]}}